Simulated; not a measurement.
{"formula": "BiCdInS4", "space_group": "Imma", "property": "effective masses", "method": {"name": "r²SCAN+rVV10 without spin–orbit coupling or phonons, as the bare bands' conductivity masses, averaged over each edge's carriers at 300 K", "program": "The DFT code and BoltzTraP2 26.3.1", "known_error": "In our tests against HSE06 with spin–orbit coupling, r²SCAN's mean masses were 8% off for the electrons of 12 semiconductors and 13% off for the holes of nine, which were mostly too light."}, "notes": ["A carrier's mass is the harmonic mean over directions.", "The distance to the next band is the least at one k-point, among the states within 0.1 eV of the edge.", "Spin–orbit coupling on its heavy atoms can change the masses markedly.", "Coordinates of k are in the reciprocal axes of the conventional cell."], "caution": "The crystal's structure or ground state is in some doubt; see the notes after the results.", "structure": {"cell": {"a": 7.871, "b": 7.863, "c": 11.217}, "sites": [["Bi", "4c", 0.25, 0.25, 0.25], ["Cd", "4e", 0, 0.25, 0.6243], ["In", "4a", 0, 0, 0], ["S", "8h", 0, 0.0012, 0.2336], ["S", "8i", 0.2273, 0.25, 0.0008]], "relaxed_in": "r²SCAN+rVV10", "starting_structure": "a calculated one from the Alexandria database"}, "values": {"electron_mass_mₑ": 0.25, "electron_masses_by_direction_mₑ": {"along a": 0.2, "along b": 0.27, "along c": 0.31}, "electron_density_of_states_mass_mₑ": 0.25, "effective_density_of_conduction_states_at_300_K_per_cm3": 3.1e+18, "conduction_bottom_at": "Γ", "distance_to_the_next_conduction_band_eV": 0.45, "hole_mass_mₑ": 1.3, "hole_masses_by_direction_mₑ": {"along c": 1.1, "along a": 1.3, "along b": 1.7}, "hole_density_of_states_mass_mₑ": 2.7, "effective_density_of_valence_states_at_300_K_per_cm3": 1.1e+20, "valence_top_at": "zone-boundary point k = (0, 0, 1)", "distance_to_the_next_valence_band_eV": 0.0}, "ground_state": {"method": "r²SCAN+rVV10", "program": "dft", "energy_above_hull_meV_per_atom": 39, "magnetic_order": "none"}, "notes_on_the_results": {"notes": ["The remaining notes are on the crystal's structure and ground state.", "Spin–orbit coupling narrows the gap in r²SCAN+rVV10 little, if at all. In our tests on such compounds of Pb, Bi or Po, that gap was typically 20 to 30% narrower than HSE06's, which may itself be too wide."]}, "run_times": {"this_property": ["r²SCAN+rVV10 single point with band energies, 6 runs (14 atoms, 3×3×3 k-mesh): from 9 s (bands at 33 k-points) to 50 s (bands at 320 k-points) on 16 vCPUs (Intel Xeon), summing to 2.8 min.", "BoltzTraP2, band interpolation and Boltzmann transport (14 atoms, 4 bands, 711 irreducible k-points): 11 s on 4 vCPUs (AMD EPYC).", "Together these used 46 vCPU-minutes."]}}